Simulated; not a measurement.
{"formula": "Ca6CoN5", "space_group": "P6_3/mcm", "property": "lattice thermal conductivity", "of": {"temperature_K": 300}, "method": {"name": "the phonons' Boltzmann equation with three-phonon, four-phonon and isotope scattering but none by spins, and wave-like tunnelling between branches, on forces from r²SCAN", "program": "The DFT code, phono3py 4.13 and FourPhonon 1.3, with our own scripts for the force constants", "known_error": "In our test of r²SCAN near 300 K on 44 crystals that are bonded in three dimensions, it lay typically 13% above single crystals' measured values and 50% above polycrystals', and one in ten was off by a factor of 2. None of those was a metal or a magnet, or held hydrogen."}, "notes": ["The crystal is taken as perfectly ordered, and any mixing of its elements on one kind of site, as in a solid solution, would usually lower the conductivity, and greatly if their masses differ widely.", "The conductivity is a mean over directions, for the perfect lattice as it is at 0 K, whether or not that survives to this temperature.", "The force constants were fitted to the forces in 24 randomly displaced supercells, with Born charges found by perturbation theory with PBEsol+U, on the crystal as relaxed in that, with a U of 3.32 eV on Co.", "The strongest bonds set the cubic forces' share, which says little of a loosely held atom.", "The carriers' medians are weighted by the heat that each mode carries, and that of the free path needn't be the product of the other two. These medians follow whichever modes still carry the heat, so more scattering can raise them.", "Branches are counted from the lowest at each wavevector.", "The phonons' mesh has 245 wavevectors, and a listed mode's share of the heat is that of all its equivalent wavevectors together. The modes nearest Γ also stand for the longer waves that the mesh misses, so their shares, and those of the lowest frequencies, depend on the mesh.", "Tunnelling between branches is in the conductivity, and is left out of the shares of the heat and of the medians.", "The heat capacity and the diffusivity too are the vibrations' alone.", "Wavevectors q are in the reciprocal axes of the conventional cell.", "The remaining notes are on the crystal's structure and ground state.", "r²SCAN can choose the wrong magnetic order, or give one to a crystal that really has none."], "caution": "Some of these results are doubtful; see the notes after them.", "structure": {"cell": {"a": 6.234, "c": 12.082}, "sites": [["Ca", "12k", 0.4003, 0, 0.1221], ["Co", "2a", 0, 0, 0.25], ["N", "4d", "1/3", "2/3", 0], ["N", "6g", 0.7085, 0, 0.25]], "relaxed_in": "r²SCAN", "starting_structure": "a guess, made by putting other elements into another crystal's structure, and relaxing or resizing it with learned potentials"}, "values": {"conductivity_W_per_m_K": 4.9, "conductivity_by_axis_W_per_m_K": {"a": 4.6, "b": 4.6, "c": 5.5}, "isotopically_pure_conductivity_W_per_m_K": 4.9, "conductivity_in_100_nm_grains_W_per_m_K": 3.8, "conductivity_by_axis_within_one_100_nm_grain_W_per_m_K": {"a": 3.8, "b": 3.8, "c": 3.9}, "frequency_below_which_heat_is_carried_in_100_nm_grains_cm-1": {"50%": 98, "90%": 226}, "percent_of_heat_by_the_lowest_three_branches_in_100_nm_grains": 45, "lattice_thermal_diffusivity_mm2_per_s": 2.4, "isochoric_heat_capacity_MJ_per_m3_K": 2.05, "heat_carriers": {"median_free_path_nm": 16, "median_speed_km_per_s": 3.7, "median_lifetime_ps": 4.0, "percent_of_heat_capacity_that_carries_half_the_heat": 1.4}, "frequency_below_which_heat_is_carried_cm-1": {"50%": 78, "90%": 205}, "percent_of_heat_by_frequency_cm-1": {"0 to 50": 25, "50 to 75": 23, "75 to 100": 13, "100 to 125": 12, "125 to 150": 7, "150 to 175": 5, "175 to 200": 4, "200 to 225": 3, "225 to 250": 3, "over 250": 5}, "percent_of_heat_by_branch": {"1": 14, "2": 20, "3": 21, "4": 5, "5": 4, "6": 3, "7 to 72": 32}, "modes_that_carry_the_most_heat": [{"branch": 2, "at": "q = (1/7, 0, 1/5)", "equivalent_wavevectors": 12, "frequency_cm-1": 43, "speed_km_per_s": 5.0, "lifetime_ps": 18, "percent_of_heat": 8.2}, {"branch": 3, "at": "q = (1/7, 0, 0)", "equivalent_wavevectors": 6, "frequency_cm-1": 63, "speed_km_per_s": 7.0, "lifetime_ps": 11, "percent_of_heat": 6.1}, {"branch": 3, "at": "q = (0, 0, 1/5)", "equivalent_wavevectors": 2, "frequency_cm-1": 41, "speed_km_per_s": 7.3, "lifetime_ps": 44, "percent_of_heat": 5.3}, {"branch": 2, "at": "q = (1/7, 0, 0)", "equivalent_wavevectors": 6, "frequency_cm-1": 35, "speed_km_per_s": 3.9, "lifetime_ps": 20, "percent_of_heat": 3.6}, {"branch": 3, "at": "q = (1/7, 0, 2/5)", "equivalent_wavevectors": 12, "frequency_cm-1": 60, "speed_km_per_s": 4.4, "lifetime_ps": 11, "percent_of_heat": 3.2}, {"branch": 1, "at": "q = (1/7, 0, 1/5)", "equivalent_wavevectors": 12, "frequency_cm-1": 38, "speed_km_per_s": 3.7, "lifetime_ps": 12, "percent_of_heat": 3.1}, {"branch": 3, "at": "q = (1/7, 1/7, 2/5)", "equivalent_wavevectors": 12, "frequency_cm-1": 78, "speed_km_per_s": 4.6, "lifetime_ps": 7.3, "percent_of_heat": 2.0}, {"branch": 1, "at": "q = (1/7, 1/7, 1/5)", "equivalent_wavevectors": 12, "frequency_cm-1": 52, "speed_km_per_s": 4.5, "lifetime_ps": 5.7, "percent_of_heat": 1.7}], "heat_capacity_weighted_anharmonic_linewidth_percent_of_frequency": 2.3, "cubic_forces_at_classical_thermal_displacements_percent_of_harmonic": 18, "four_phonon_percent_of_heat_carrying_phonons_scattering": 9, "tunnelling_percent_of_conductivity": 10}, "ground_state": {"method": "r²SCAN", "program": "dft", "energy_above_hull_meV_per_atom": 0, "magnetic_order": "antiferromagnetic"}, "notes_on_the_results": {"notes": ["The forces are those of the antiferromagnetic state that was calculated, at 0 K. Its spins then have less symmetry than the crystal, so the fit averages the force constants over their domains, and misses the harmonic forces by 0.6%. Heat that the spins carry is left out, and so is their scattering of phonons. That scattering would lower the lattice's part, above all where the spins are disordered. In our test at 300 K, MnF₂, MnO and MnTe, and NiO and Fe₂O₃ with a U, came out at 0.7 to 1.4 times their measured conductivities, but Cr₂O₃ at 3.4 times.", "The conductivity would be 9% higher without four-phonon scattering, and unchanged in the relaxation-time approximation.", "Our own correction for the longest sound waves, which phono3py's mesh samples poorly, gives 11% of the conductivity.", "The grains' walls are taken to scatter every phonon. The conductivity in grains includes 0.50 W/(m K) of tunnelling, which was calculated again with the walls' scattering added to the modes' widths. The values by axis within one grain include tunnelling.", "Tunnelling isn't calculated again for the mean values without four-phonon scattering and with one isotope of each element, but is held at 0.50 W/(m K).", "By the fitted force constants, the lowest optical mode at Γ is 64 cm⁻¹, moving the atoms mostly perpendicular to c, with 86% of its kinetic energy on Ca and 14% on N; and the lowest mode of the waves that double the cell, at A, is 39 cm⁻¹, moving the atoms mostly perpendicular to c, with 70% of its kinetic energy on Ca, 18% on N and 13% on Co. Under 40 cm⁻¹ the fit can be off by tens of cm⁻¹, and can hide a weak instability. A mode can be low because its atoms are heavy, so these shares needn't show which atom is held most loosely.", "A separate calculation of its harmonic spectrum, by frozen waves, found no imaginary mode at its own wavevectors.", "The remaining notes are on the crystal's structure and ground state.", "Without a U, the gap in r²SCAN of a compound with moments on an open d shell can be several times too narrow."]}, "run_times": {"this_property": ["Drawing of randomly displaced supercells: 3 s on 4 vCPUs (AMD EPYC).", "r²SCAN single point, 28 runs (spin-polarised): from 68 s (240 atoms, 1 k-point) to 6.5 min (240 atoms, 2×2×2 k-mesh) on 16 vCPUs (AMD EPYC), summing to 67 min.", "PBEsol+U single point, 2 runs (48 atoms, 12 k-points, spin-polarised): 27 to 35 s each on 4 vCPUs (AMD EPYC).", "PBEsol+U single point, 2 runs (48 atoms, spin-polarised): 23 s (54 k-points) and 31 s (64 k-points) on 16 vCPUs (AMD EPYC).", "PBEsol+U search for the lowest filling of the orbitals (48 atoms, 4 k-points, spin-polarised, light settings): 39 s on 4 vCPUs (AMD EPYC).", "PBEsol+U relaxation (48 atoms, 24 k-points, spin-polarised, 5 steps): 28 s on 16 vCPUs (AMD EPYC).", "PBEsol+U single point with band energies, 2 runs (48 atoms, 54 k-points, spin-polarised): 35 s (bands at 10 k-points) and 79 s (bands at 53 k-points) on 16 vCPUs (AMD EPYC).", "PBEsol+U DFPT permittivity and Born charges with their ground state (48 atoms, 45 k-points, further k-points of its own for the field's response, spin-polarised): 2.7 min on 16 vCPUs (AMD EPYC).", "phono3py and FourPhonon, phonon Boltzmann transport with three-phonon scattering and randomly sampled four-phonon processes, after a fit of force constants to given forces (24 atoms, 245 three-phonon q-points): 3.9 min on 16 vCPUs (Intel Xeon).", "Together these used 21 vCPU-hours."]}}